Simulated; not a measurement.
{"formula": "CH2ClF", "space_group": "P2_1", "property": "effective masses", "method": {"name": "r²SCAN+rVV10 without spin–orbit coupling or phonons, as the bare bands' conductivity masses, averaged over each edge's carriers at 300 K", "program": "The DFT code and BoltzTraP2 26.3.1"}, "notes": ["A carrier's mass is the harmonic mean over directions.", "The distance to the next band is the least at one k-point, among the states within 0.1 eV of the edge.", "Values are capped at 50 mₑ. A heavier mass is only rough, and the interpolation's noise can make it far too light.", "Coordinates of k are in the reciprocal axes of the conventional cell.", "The remaining notes are on the crystal's structure and ground state.", "In a crystal of molecules, the gap in r²SCAN+rVV10 was typically 35 to 45% narrower than by G₀W₀ in our tests."], "values": {"electron_mass_mₑ": 4.0, "electron_masses_by_direction_mₑ": {"along a": 3.2, "normal to the ab plane": 4.4, "along b": 4.9}, "electron_density_of_states_mass_mₑ": 4.3, "effective_density_of_conduction_states_at_300_K_per_cm3": 2.3e+20, "conduction_bottom_at": "zone-boundary point k = (0.5, 0, 0)", "distance_to_the_next_conduction_band_eV": 0.43, "hole_mass_mₑ": 3.9, "hole_masses_by_direction_mₑ": {"along a": 1.4, "along b": 15, "normal to the ab plane": "over 50"}, "hole_density_of_states_mass_mₑ": 12, "effective_density_of_valence_states_at_300_K_per_cm3": 1e+21, "valence_top_at": "near k = (0.49, 0.42, 0.03)", "distance_to_the_next_valence_band_eV": 0.0}, "structure": {"cell": {"a": 4.968, "b": 4.024, "c": 6.625, "beta": 108.79}, "sites": [["C", "2a", 0.1478, 0, 0.3097], ["H", "2a", 0.0772, 0.4475, 0.7636], ["H", "2a", 0.1962, 0.2617, 0.3418], ["Cl", "2a", 0.3272, 0.8629, 0.1311], ["F", "2a", 0.2484, 0.825, 0.4969]], "relaxed_in": "r²SCAN+rVV10", "starting_structure": "a measured one from the Crystallography Open Database"}, "ground_state": {"method": "r²SCAN+rVV10", "program": "dft", "energy_above_hull_meV_per_atom": 229, "magnetic_order": "none"}, "notes_on_the_results": {"notes": ["Holes, whose edge lies at a point near k = (0.49, 0.42, 0.03): 1.44 mₑ along a, 15.3 along b and 60 normal to the ab plane, with a harmonic mean of 3.87. Their density-of-states mass, with all bands and valleys, is 11.8 mₑ. At the edge's own wavevector, the next band lies 0.03 eV lower. Among the states within 0.1 eV of the edge, that vertical distance falls to zero.", "The remaining notes are on the crystal's structure and ground state.", "Its volume ends 6% smaller than in the measured structure from which it began. The calculation leaves out thermal and zero-point expansion."], "on_the_method": {"known_error": "We have no test on crystals of molecules or on bands as narrow as its electrons' and holes', whose masses depend strongly on the functional, and whose real carriers often hop as small polarons."}}, "run_times": {"this_property": ["r²SCAN+rVV10 single point with band energies, 5 runs (10 atoms, 72 k-points): from 5 s (bands at 126 k-points) to 9 s (bands at 320 k-points) on 16 vCPUs (AMD EPYC), summing to 37 s.", "r²SCAN+rVV10 single point with band energies (10 atoms, 72 k-points, bands at 1 k-point): 5 s on 4 vCPUs (AMD EPYC).", "BoltzTraP2, band interpolation and Boltzmann transport (10 atoms, 4 bands, 646 irreducible k-points): 9 s on 4 vCPUs (AMD EPYC).", "Together these used 11 vCPU-minutes."]}}